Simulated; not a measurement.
{"formula": "Mo2P4O15", "space_group": "P2_1/c", "property": "altermagnetism and spin splitting", "method": {"name": "r²SCAN+U (U = 2.7 eV on Mo)", "program": "dft", "known_error": "Its classing of a given order agreed with a second analysis for all 137 antiferromagnets in our tests, so it is as sure as the calculated order and structure."}, "notes": ["These values belong to the calculated collinear order, which may well not be the real one, and another order would have others.", "The remaining notes are on the crystal's structure and ground state.", "The gap in r²SCAN+U may be too narrow, but a U on Mo or W can also open a gap in a crystal that is really a metal.", "r²SCAN+U can choose the wrong magnetic order, or give one to a crystal that really has none.", "A U can give moments to a compound with one d electron that really has none, as it does the metal SrVO₃, and VO₂, whose ions really pair."], "values": {"is_altermagnet": false, "largest_spin_moment_within_a_sphere_μB": 0.43, "best_other_order_less_best_altermagnet_meV_per_magnetic_atom": -1.9}, "structure": {"cell": {"a": 8.351, "b": 6.698, "c": 10.941, "beta": 105.67}, "sites": [["Mo", "4e", 0.2995, 0.2434, 0.3432], ["P", "4e", 0.0831, 0.6257, 0.6214], ["P", "4e", 0.3187, 0.5533, 0.1003], ["O", "2a", 0, 0, 0], ["O", "4e", 0.0471, 0.2294, 0.8309], ["O", "4e", 0.1735, 0.714, 0.0585], ["O", "4e", 0.2054, -0.0027, 0.2147], ["O", "4e", 0.2597, 0.1004, 0.6791], ["O", "4e", 0.3304, 0.0276, 0.4747], ["O", "4e", 0.3428, 0.0627, 0.9404], ["O", "4e", 0.4734, 0.6651, 0.1737]], "relaxed_in": "r²SCAN+U (U = 2.7 eV on Mo)", "starting_structure": "a calculated one from the Alexandria database"}, "ground_state": {"method": "r²SCAN+U", "program": "dft", "energy_above_hull_meV_per_atom": 0, "magnetic_order": "antiferromagnetic"}, "notes_on_the_results": {"notes": ["In the calculated order, spins are opposed in all of the Mo–Mo pairs at 5.23 Å and in all at 5.35 Å. The real crystal's pattern can be another.", "It isn't an altermagnet, since an inversion takes one spin's atoms to the other's, which makes the two spins' bands the same at every k-point. Of the orders that were searched, the best altermagnet lies 1.9 meV per Mo higher. That compares the best order of each sort on the structure and k-points of the search's rougher runs, and so leaves out what each gains by relaxing."]}}